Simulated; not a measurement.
{"formula": "Bi2ZnF8", "space_group": "C2/m", "property": "phonon spectrum", "method": {"name": "harmonic phonons by finite displacements in r²SCAN", "program": "Our DFT code for the forces and phonopy 4.13 for the interpolation, with our own scripts for the force constants and sums", "known_error": "In our tests of r²SCAN, 11 of 136 crystals with a measured structure had an imaginary mode, and in 7 crystals whose lowest mode was at 20i to 73i cm⁻¹, VASP's lay within 9 cm⁻¹ of it."}, "notes": ["The force constants are from frozen waves at 9 distinct wavevectors, on a superlattice that is at least 13 Å across.", "The LO–TO splitting is from Born charges and ε∞ found by perturbation theory in our DFT code with r²SCAN.", "The optical frequencies at Γ are without the shift of the longitudinal modes.", "The zone's boundary is listed only where a wave doubles the cell.", "The dispersion's lines are in the reciprocal axes of the conventional cell, and run from Γ up to the wave that doubles the primitive cell. A point with * is interpolated, which is least sure for the lowest branches, and can make a real mode imaginary. At ζ = 0 the longitudinal modes have their shift for that direction.", "A negative frequency is an imaginary one.", "Wavevectors q are in the reciprocal axes of the conventional cell.", "The vibrations are calculated without spin–orbit coupling, which can shift them with such heavy atoms.", "The remaining notes are on the crystal's structure and ground state.", "Without spin–orbit coupling, the gap in r²SCAN of a compound of Pb, Bi or Po can be far wider than the real one, as it is in PbTe and Bi₂Te₃.", "With spin–orbit coupling a gap in r²SCAN is usually too narrow, so it needn't be nearer the real one than the gap without."], "caution": "Some of these results are doubtful; see the notes after them.", "structure": {"cell": {"a": 9.821, "b": 7.3, "c": 4.714, "beta": 109.96}, "sites": [["Bi", "4i", 0.3223, 0, 0.6485], ["Zn", "2a", 0, 0, 0], ["F", "4i", 0.1286, 0, 0.7573], ["F", "4i", 0.4107, 0, 0.1607], ["F", "8j", 0.1421, 0.1887, 0.2618]], "relaxed_in": "r²SCAN", "starting_structure": "a calculated one from the Alexandria database"}, "values": {"has_imaginary_modes": true, "most_imaginary_frequency_cm-1": -47, "most_imaginary_at": "q = (0, 0, 1/2)", "highest_frequency_cm-1": 576, "optical_frequencies_at_gamma_cm-1": [81, 103, 103, 104, 111, 112, 127, 133, 137, 147, 151, 185, 188, 190, 200, 207, 210, 227, 234, 243, 253, 267, 287, 291, 301, 312, 383, 422, 495, 531], "highest_longitudinal_frequency_at_gamma_cm-1": 576, "frequencies_at_zone_boundary_cm-1": {"q = (0, 0, 1/2)": [-47, 61, 69, 69, 75, 79, 99, 122, 132, 135, 138, 151, 156, 174, 176, 178, 184, 201, 222, 228, 236, 255, 257, 261, 274, 284, 336, 343, 344, 374, 444, 514, 532], "q = (1/2, 1/2, 1/2)": [-26, 56, 62, 63, 90, 92, 109, 112, 124, 137, 153, 162, 163, 167, 171, 183, 193, 219, 220, 222, 241, 253, 254, 265, 283, 301, 322, 327, 359, 408, 417, 499, 540], "q = (1, 0, 1/2)": [25, 32, 48, 50, 81, 87, 130, 133, 137, 140, 149, 153, 155, 156, 169, 176, 181, 196, 223, 227, 230, 246, 252, 266, 286, 288, 314, 322, 332, 409, 438, 515, 530], "q = (1, 0, 0)": [31, 58, 58, 81, 83, 92, 111, 118, 121, 131, 132, 132, 140, 143, 161, 177, 183, 184, 219, 234, 236, 241, 244, 251, 261, 285, 301, 325, 344, 426, 446, 511, 534], "q = (1/2, 1/2, 0)": [45, 53, 70, 80, 89, 95, 97, 109, 112, 126, 143, 149, 167, 171, 172, 185, 185, 203, 211, 224, 234, 238, 256, 272, 277, 286, 295, 351, 356, 407, 421, 525, 528]}, "dispersion_cm-1": {"(ζ, 0, 0)": {"ζ = 0": [0, 0, 0, 81, 103, 103, 111, 112, 113, 127, 133, 137, 147, 173, 185, 188, 200, 207, 210, 226, 234, 243, 251, 267, 287, 290, 301, 312, 315, 383, 441, 531, 551], "ζ = 1/2*": [37, 47, 56, 75, 99, 103, 105, 105, 118, 123, 125, 132, 146, 169, 174, 180, 189, 201, 207, 226, 238, 249, 250, 260, 272, 280, 293, 319, 333, 402, 445, 524, 545], "ζ = 1": [31, 58, 58, 81, 83, 92, 111, 118, 121, 131, 132, 132, 140, 143, 161, 177, 183, 184, 219, 234, 236, 241, 244, 251, 261, 285, 301, 325, 344, 426, 446, 511, 534]}, "(0, ζ, 0)": {"ζ = 0": [0, 0, 0, 81, 103, 104, 108, 111, 112, 127, 137, 146, 151, 185, 188, 190, 193, 200, 210, 227, 234, 243, 253, 267, 267, 287, 291, 301, 383, 422, 458, 495, 531], "ζ = 1/6*": [-3, 15, 39, 81, 96, 106, 107, 111, 115, 127, 133, 150, 151, 185, 185, 188, 189, 197, 212, 229, 235, 245, 252, 264, 272, 286, 301, 304, 379, 417, 459, 496, 531], "ζ = 1/2*": [13, 41, 77, 82, 87, 89, 103, 115, 121, 125, 143, 149, 167, 169, 169, 188, 190, 190, 213, 223, 237, 238, 255, 264, 282, 287, 299, 358, 358, 384, 458, 502, 532], "ζ = 1": [31, 58, 58, 81, 83, 92, 111, 118, 121, 131, 132, 132, 140, 143, 161, 177, 183, 184, 219, 234, 236, 241, 244, 251, 261, 285, 301, 325, 344, 426, 446, 511, 534]}, "(0, 0, ζ)": {"ζ = 0": [0, 0, 0, 81, 103, 103, 111, 112, 113, 127, 133, 137, 147, 167, 188, 190, 200, 207, 210, 227, 234, 243, 253, 267, 287, 290, 301, 312, 369, 383, 431, 520, 531], "ζ = 1/4*": [30, 42, 49, 61, 85, 93, 105, 113, 130, 130, 140, 143, 146, 167, 171, 183, 201, 202, 216, 226, 231, 250, 258, 265, 271, 292, 309, 333, 372, 380, 438, 513, 533], "ζ = 1/2": [-47, 61, 69, 69, 75, 79, 99, 122, 132, 135, 138, 151, 156, 174, 176, 178, 184, 201, 222, 228, 236, 255, 257, 261, 274, 284, 336, 343, 344, 374, 444, 514, 532]}}, "density_of_states": {"bin_width_cm-1": 40, "percent_of_modes": [2, 10, 12, 14, 14, 11, 11, 7, 5, 3, 3, 1, 3, 3, 0], "percent_imaginary": 0.6}, "mean_frequency_cm-1": null, "zero_point_energy_meV_per_atom": null, "vibrational_entropy_J_per_K_mol_atoms": null, "isochoric_heat_capacity_J_per_K_mol_atoms": null}, "ground_state": {"method": "r²SCAN", "program": "our DFT code", "energy_above_hull_meV_per_atom": 25, "magnetic_order": "none"}, "notes_on_the_results": {"notes": ["There are imaginary modes at 2 of the 9 wavevectors that were calculated. The lowest calculated mode is 47i cm⁻¹ at q = (0, 0, 1/2). It has 99% of its kinetic energy on F. F moves furthest. So the crystal would distort at 0 K, unless zero-point motion prevents it. Heat can make such a structure stable, which harmonic phonons can't show.", "The sums over the modes don't count as values, since they need every mode to be real. With every imaginary mode, which is 0.6% of all, taken as a real one of the same size, the sums over the zone give a mean frequency of 216 cm⁻¹, a zero-point energy of 40.1 meV per atom, and at 298 K an entropy of 30.2 and a heat capacity of 22.3 J/(K·mol of atoms). The lowest gap in the spectrum runs from 462 to 493 cm⁻¹."]}, "run_times": {"this_property": ["Our DFT code, r²SCAN single point, 92 runs: from 11 s (11 atoms, 64 k-points) to 28 s (22 atoms, 32 k-points) on 4 vCPUs (AMD EPYC), summing to 34 min.", "Our DFT code, r²SCAN single point, 38 runs (44 atoms, 16 k-points): 13 to 37 s each on 16 vCPUs, summing to 12 min.", "Our DFT code, r²SCAN DFPT permittivity and Born charges with their ground state (11 atoms, 60 k-points, further k-points of its own for the field's response): 10 s on 16 vCPUs (AMD EPYC).", "phonopy, phonon spectrum and thermal properties from given force constants (11 atoms): 3 s on 4 vCPUs (AMD EPYC).", "phonopy, phonon density of states from given force constants (11 atoms): 2 s on 4 vCPUs (AMD EPYC).", "phonopy, phonon dispersion from given force constants (11 atoms): 2 s on 4 vCPUs (AMD EPYC).", "Together these used 5.5 vCPU-hours."]}}